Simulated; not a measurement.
{"formula": "ZnBe2Se3", "space_group": "Cc", "property": "band gap", "method": {"name": "HSE06, without phonons or spin–orbit coupling, but for the values that name the coupling", "program": "dft", "known_error": "In our tests on 150 semiconductors to which it gave 1 to 4 eV, HSE06 missed the measured gap by 0.3 eV on average, and was up to about 1 eV too narrow in ionic ones."}, "notes": ["The change that spin–orbit coupling makes to the gap is from HSE06 made self-consistent with it.", "In our tests on 16 gaps under 4 eV, HSE06 with the coupling was 0.2 eV narrower than measured on average, and it can be 1 eV narrower in an ionic crystal.", "Coordinates of k are in the reciprocal axes of the conventional cell."], "structure": {"cell": {"a": 6.517, "b": 11.323, "c": 6.505, "beta": 109.11}, "sites": [["Zn", "4a", 0, 0.0863, 0], ["Be", "4a", 0.0002, 0.4167, 0.9988], ["Be", "4a", 0.498, 0.2457, 0.9981], ["Se", "4a", 0.3606, 0.4049, 0.1067], ["Se", "4a", 0.3652, 0.2379, 0.63], ["Se", "4a", 0.3953, 0.0817, 0.1319]], "relaxed_in": "r²SCAN", "starting_structure": "a calculated one from the Alexandria database"}, "values": {"band_gap_eV": 3.53, "gap_type": "indirect", "valence_top_at": "Γ", "conduction_bottom_at": "zone-boundary point k = (0, 1, 0)", "least_direct_gap_eV": 3.83, "least_direct_gap_at": "zone-boundary point k = (0, 1, 0)", "band_gap_with_spin_orbit_eV": 3.4, "least_direct_gap_with_spin_orbit_eV": 3.82}, "ground_state": {"method": "r²SCAN", "program": "dft", "energy_above_hull_meV_per_atom": 14, "band_gap_eV": 3.12, "magnetic_order": "none"}, "run_times": {"this_property": ["HSE06 single point with band energies (12 atoms, 3×3×3 k-mesh, bands at 3 k-points): 2.7 min on 16 vCPUs (AMD EPYC).", "r²SCAN+SOC single point with band energies (12 atoms, 3×3×3 k-mesh, with a search for the band edges): 3.1 min on 16 vCPUs (AMD EPYC).", "HSE06+SOC single point with band energies (12 atoms, 3×3×3 k-mesh, bands at 1 k-point): 5.2 min on 16 vCPUs (Intel Xeon).", "Together these used 2.9 vCPU-hours."]}}